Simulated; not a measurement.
{"formula": "ZnNiTiO4", "space_group": "P4_122", "property": "effective masses", "method": {"name": "r²SCAN+U without spin–orbit coupling or phonons, as the bare bands' conductivity masses, averaged over each edge's carriers at 300 K", "program": "The DFT code and BoltzTraP2 26.3.1"}, "notes": ["A carrier's mass is the harmonic mean over directions.", "The distance to the next band is the least at one k-point, among the states within 0.1 eV of the edge.", "The moments are held in their order, which a real crystal may have lost at 300 K. Another order, even of nearly the same energy, can halve or double a heavy mass.", "These masses can depend strongly on the U, and with the same U two codes differed by a quarter in one of our tests. Real carriers in such a crystal may hop as small polarons, which are left out.", "The remaining notes are on the crystal's structure and ground state.", "In our tests on oxides of divalent Mn or Ni, the gap in r²SCAN with a U was mostly too narrow, by up to 1.8 eV.", "r²SCAN+U can choose the wrong magnetic order, or give one to a crystal that really has none."], "caution": "Some of these results are doubtful; see the notes after them.", "structure": {"cell": {"a": 5.955, "c": 8.371}, "sites": [["Zn", "4c", 0.2508, 0.2508, 0.375], ["Ni", "4a", 0, 0.2498, 0], ["Ti", "4b", 0.5, 0.2347, 0], ["O", "8d", 0.0236, 0.261, 0.7529], ["O", "8d", 0.2622, 0.4836, 0.9842]], "relaxed_in": "r²SCAN+U (U = 2.4 eV on Ni and 1.4 eV on Ti)", "starting_structure": "a guess, made by putting other elements into another crystal's structure, and relaxing or resizing it with learned potentials"}, "values": {"electron_mass_mₑ": 2.1, "electron_masses_by_direction_mₑ": {"in the ab plane": 2.5, "along c": 1.6}, "electron_density_of_states_mass_mₑ": 2.0, "effective_density_of_conduction_states_at_300_K_per_cm3": 7e+19, "distance_to_the_next_conduction_band_of_its_spin_eV": 0.17, "hole_mass_mₑ": 9.6, "hole_masses_by_direction_mₑ": {"in the ab plane": 18, "along c": 4.9}, "hole_density_of_states_mass_mₑ": 9.9, "effective_density_of_valence_states_at_300_K_per_cm3": 7.8e+20, "distance_to_the_next_valence_band_of_its_spin_eV": 0.0}, "ground_state": {"method": "r²SCAN+U", "program": "dft", "energy_above_hull_meV_per_atom": 0, "magnetic_order": "antiferromagnetic"}, "notes_on_the_results": {"notes": ["The magnetic cell is twice as large as the crystal's primitive cell. That folds the bands, so the next band can be the same one, brought from another wavevector."], "on_the_method": {"known_error": "We have no test on magnets or on bands as narrow as its holes', whose masses depend strongly on the functional and the U, and whose real carriers often hop as small polarons."}}, "run_times": {"this_property": ["r²SCAN+U single point with band energies, 8 runs (56 atoms, 96 k-points, spin-polarised): from 69 s (bands at 1 k-point) to 6.8 min (bands at 160 k-points) on 16 vCPUs (AMD EPYC), summing to 38 min.", "BoltzTraP2, band interpolation and Boltzmann transport (56 atoms, 30 bands, 237 irreducible k-points): 5 s on 4 vCPUs (AMD EPYC).", "Together these used 10 vCPU-hours."]}}